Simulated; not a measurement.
{"material": "monolayer SnSe on ZrSiTe", "family": "contacts to monolayer semiconductors", "design": {"channel": "SnSe", "contact": "ZrSiTe", "face": null}, "system": "monolayer SnSe on ZrSiTe", "channel": "SnSe", "contact": "ZrSiTe", "contact_structure": "ZrSiS type", "contact_face": "(001)", "method": "One unstrained sheet on a slab of the contact, relaxed in r²SCAN+rVV10 by our DFT code, with 0.1 eV of Gaussian smearing, from a structure that the learned potential PET-MAD had chosen and relaxed. The free sheet's HSE06 band edges, with spin–orbit shifts from r²SCAN in VASP, are placed by the electrostatic potential at the sheet's innermost atoms. The values are the cells' weighted mean.", "check_against_measurements": {"summary": "Against published spectra of 18 monolayers on clean conductors (such as those of Bruix et al.), hole barriers were 0.20 eV off (root mean square, and 0.64 at worst), and the change from one channel to another 0.13 eV off, while three monolayer transistors' electron barriers (Xing et al. and Liu et al.) were 0.16 to 0.63 eV under the calculated ones. The change from one contact to another is much less sure: in those spectra it was 0.23 eV off, no better than predicting no change (0.20), and in devices, mostly of thicker flakes that were calculated as one sheet, it was 0.34 eV off against 0.42, a gain that rests on one laboratory's series, with only 5 of 14 large calculated changes measured at half their size or more. One more measured contact gave no result, as its relaxation didn't settle. A later comparison, with one spectrum each of MoSSe, WSSe, PtTe₂, phosphorene, arsenene and PbI₂ (such as that of Sakano et al.), was worse: their hole barriers were 0.38 eV off (0.73 for phosphorene), and a change of channel 0.41 eV, against 0.73 for predicting none. Beyond those, only the dichalcogenides of Mo and W, PtSe₂, InSe and GaSe were compared. The other properties, the metallic compounds and most of the other contacts weren't.", "properties": {"electron barrier": {"bar": "missed, with an error of 0.23 eV in a change of contact in spectra, against 0.20 for predicting no change, though it met the bar in devices and, over all the spectra, for a change of channel", "least_change_taken_as_resolved": "0.45 eV"}, "hole barrier": {"bar": "missed, with an error of 0.23 eV in a change of contact in spectra, against 0.20 for predicting no change, though it met the bar in devices and, over all the spectra, for a change of channel", "least_change_taken_as_resolved": "0.45 eV"}}, "failed": {"a barrier's change between two contacts, against spectra": "an error in a change of 0.23 eV, against a bar of 0.40 and 0.20 for predicting no change, though it beat that against devices"}}, "limits": "This is an ideal, clean and static contact to an undoped sheet, unlike a metal that is evaporated straight onto one. The free sheet's edges are moved rigidly, which leaves out the contact's screening of the gap and the mixing of their states. Barriers read from transistors can be far lower. Only pure Fe, Co and Ni have spin, and no charge density wave is looked for, though a contact's free top layer can relax into one. The sheet can shift one thin slab's work function by up to about 0.3 eV.", "definitions": "The electron barrier is the sheet's conduction edge less the Fermi level, and the hole barrier the Fermi level less its valence edge. The spacing is between the two facing planes of atoms. The work of separation parts the two without letting either relax.", "free_sheet": {"structure": "puckered", "lattice_A": [4.163, 4.5], "ionisation_energy_eV": 4.752, "electron_affinity_eV": 3.206}, "values": {"electron_barrier_eV": 1.369, "hole_barrier_eV": 0.176, "work_function_of_slab_underside_eV": 4.897, "vacuum_level_change_on_adding_sheet_eV": -0.222, "rigid_work_of_separation_J_per_m2": 0.347, "spacing_between_outer_planes_A": 3.364}, "cells": [{"contact_thickness": "1 layer", "contact_strains": [0.0266, -0.0225], "area_A2": 149.88, "weight": 1, "values": {"electron_barrier_eV": 1.369, "hole_barrier_eV": 0.176, "work_function_of_slab_underside_eV": 4.897, "vacuum_level_change_on_adding_sheet_eV": -0.222, "rigid_work_of_separation_J_per_m2": 0.347, "spacing_between_outer_planes_A": 3.364}, "largest_force_eV_per_A": 0.011, "structure_from_learned_potential": {"cell_A": [[-8.326, 0.0, 0.0], [-4.163, -18.001, 0.0], [0.0, 0.0, 27.375]], "symbols": ["Sn", "Sn", "Se", "Se", "Sn", "Sn", "Se", "Se", "Sn", "Sn", "Se", "Se", "Sn", "Sn", "Se", "Se", "Sn", "Sn", "Se", "Se", "Sn", "Sn", "Se", "Se", "Sn", "Sn", "Se", "Se", "Sn", "Sn", "Se", "Se", "Te", "Te", "Te", "Te", "Te", "Te", "Te", "Te", "Te", "Te", "Te", "Zr", "Zr", "Zr", "Zr", "Zr", "Zr", "Zr", "Zr", "Zr", "Zr", "Zr", "Si", "Si", "Si", "Si", "Si", "Si", "Si", "Si", "Si", "Si", "Si", "Si", "Si", "Si", "Si", "Si", "Si", "Si", "Si", "Si", "Si", "Si", "Zr", "Zr", "Zr", "Zr", "Zr", "Zr", "Zr", "Zr", "Zr", "Zr", "Zr", "Te", "Te", "Te", "Te", "Te", "Te", "Te", "Te", "Te", "Te", "Te"], "positions_A": [[-15.379, -20.6, 17.487], [-13.32, -18.34, 20.375], [-15.4, -20.234, 20.186], [-13.328, -18.011, 17.685], [-15.416, -16.133, 17.412], [-13.311, -13.832, 20.316], [-15.395, -15.723, 20.098], [-13.316, -13.484, 17.632], [-15.388, -11.587, 17.519], [-13.315, -9.336, 20.35], [-15.395, -11.229, 20.224], [-13.339, -9.015, 17.652], [-11.226, -20.585, 17.461], [-9.167, -18.345, 20.363], [-11.235, -20.236, 20.179], [-9.163, -18.022, 17.667], [-11.239, -16.135, 17.379], [-9.152, -13.846, 20.332], [-11.233, -15.727, 20.064], [-9.131, -13.495, 17.648], [-11.215, -11.627, 17.405], [-9.169, -9.346, 20.359], [-11.237, -11.23, 20.109], [-9.146, -9.033, 17.667], [-11.237, -7.16, 17.353], [-9.145, -4.848, 20.322], [-11.231, -6.727, 20.029], [-9.132, -4.487, 17.644], [-7.083, -7.126, 17.396], [-4.986, -4.84, 20.275], [-7.066, -6.734, 20.085], [-4.988, -4.476, 17.587], [-6.809, -3.278, 13.995], [-3.408, -1.636, 14.002], [0.008, -0.004, 14.011], [-8.696, -8.18, 14.007], [-5.297, -6.55, 14.019], [-1.892, -4.91, 14.015], [-10.598, -13.092, 14.015], [-7.188, -11.459, 13.989], [-3.78, -9.82, 14.014], [-9.077, -16.361, 14.022], [-5.675, -14.732, 14.015], [-4.342, -4.098, 12.634], [-0.946, -2.458, 12.635], [-5.866, -0.815, 12.632], [-6.238, -8.998, 12.631], [-2.835, -7.366, 12.638], [-7.759, -5.734, 12.633], [-8.132, -13.919, 12.633], [-4.723, -12.275, 12.63], [-9.654, -10.639, 12.634], [-6.616, -17.182, 12.638], [-11.542, -15.55, 12.639], [-5.109, -2.457, 10.506], [-1.704, -0.82, 10.504], [-10.786, -17.183, 10.503], [-7.002, -7.366, 10.502], [-3.597, -5.732, 10.503], [-8.516, -4.093, 10.504], [-8.895, -12.276, 10.505], [-5.488, -10.639, 10.503], [-2.082, -9.003, 10.503], [-7.38, -15.55, 10.503], [-3.974, -13.913, 10.503], [-6.053, -4.909, 10.526], [-2.648, -3.272, 10.524], [-7.568, -1.635, 10.525], [-7.946, -9.818, 10.525], [-4.54, -8.181, 10.524], [-9.461, -6.545, 10.524], [-9.839, -14.727, 10.526], [-6.432, -13.091, 10.524], [-3.026, -11.454, 10.523], [-8.324, -17.999, 10.526], [-4.918, -16.363, 10.525], [-6.812, -3.273, 8.392], [-3.406, -1.636, 8.392], [0.0, 0.0, 8.392], [-8.705, -8.182, 8.392], [-5.298, -6.546, 8.392], [-1.892, -4.909, 8.392], [-10.597, -13.092, 8.392], [-7.191, -11.455, 8.392], [-3.785, -9.819, 8.392], [-9.083, -16.364, 8.392], [-5.677, -14.728, 8.392], [-4.352, -4.091, 7.0], [-0.946, -2.455, 7.0], [-5.866, -0.818, 7.0], [-6.245, -9.0, 7.0], [-2.838, -7.364, 7.0], [-7.759, -5.728, 7.0], [-8.137, -13.91, 7.0], [-4.731, -12.273, 7.0], [-9.651, -10.637, 7.0], [-6.623, -17.183, 7.0], [-11.543, -15.546, 7.0]]}, "structure_after_dft": {"cell_A": [[-8.326, 0.0, 0.0], [-4.163, -18.001, 0.0], [0.0, 0.0, 27.375]], "symbols": ["Sn", "Sn", "Se", "Se", "Sn", "Sn", "Se", "Se", "Sn", "Sn", "Se", "Se", "Sn", "Sn", "Se", "Se", "Sn", "Sn", "Se", "Se", "Sn", "Sn", "Se", "Se", "Sn", "Sn", "Se", "Se", "Sn", "Sn", "Se", "Se", "Te", "Te", "Te", "Te", "Te", "Te", "Te", "Te", "Te", "Te", "Te", "Zr", "Zr", "Zr", "Zr", "Zr", "Zr", "Zr", "Zr", "Zr", "Zr", "Zr", "Si", "Si", "Si", "Si", "Si", "Si", "Si", "Si", "Si", "Si", "Si", "Si", "Si", "Si", "Si", "Si", "Si", "Si", "Si", "Si", "Si", "Si", "Zr", "Zr", "Zr", "Zr", "Zr", "Zr", "Zr", "Zr", "Zr", "Zr", "Zr", "Te", "Te", "Te", "Te", "Te", "Te", "Te", "Te", "Te", "Te", "Te"], "positions_A": [[-15.373, -20.59, 17.463], [-13.314, -18.356, 20.341], [-15.408, -20.231, 20.162], [-13.341, -18.013, 17.658], [-15.416, -16.115, 17.376], [-13.306, -13.854, 20.241], [-15.398, -15.729, 20.059], [-13.319, -13.47, 17.567], [-15.391, -11.555, 17.52], [-13.309, -9.345, 20.281], [-15.397, -11.234, 20.236], [-13.353, -9.005, 17.584], [-11.231, -20.561, 17.444], [-9.166, -18.345, 20.275], [-11.234, -20.247, 20.163], [-9.168, -18.026, 17.576], [-11.26, -16.14, 17.298], [-9.156, -13.857, 20.241], [-11.234, -15.738, 19.975], [-9.119, -13.497, 17.565], [-11.213, -11.605, 17.371], [-9.17, -9.358, 20.324], [-11.242, -11.244, 20.074], [-9.152, -9.042, 17.638], [-11.239, -7.167, 17.284], [-9.148, -4.869, 20.275], [-11.237, -6.732, 19.954], [-9.122, -4.486, 17.611], [-7.103, -7.099, 17.373], [-4.985, -4.854, 20.2], [-7.066, -6.744, 20.063], [-4.99, -4.475, 17.519], [-6.818, -3.283, 14.013], [-3.411, -1.628, 14.021], [0.01, -0.008, 14.028], [-8.698, -8.177, 14.02], [-5.297, -6.548, 14.038], [-1.898, -4.903, 14.028], [-10.608, -13.093, 14.032], [-7.194, -11.457, 14.018], [-3.777, -9.818, 14.035], [-9.075, -16.356, 14.032], [-5.678, -14.733, 14.029], [-4.351, -4.095, 12.661], [-0.949, -2.455, 12.655], [-5.866, -0.814, 12.658], [-6.238, -8.996, 12.661], [-2.838, -7.363, 12.663], [-7.762, -5.728, 12.659], [-8.138, -13.913, 12.663], [-4.729, -12.273, 12.658], [-9.654, -10.638, 12.658], [-6.618, -17.182, 12.658], [-11.545, -15.546, 12.664], [-5.11, -2.455, 10.525], [-1.702, -0.817, 10.522], [-10.785, -17.181, 10.524], [-7.001, -7.364, 10.524], [-3.596, -5.728, 10.525], [-8.516, -4.092, 10.523], [-8.894, -12.274, 10.525], [-5.487, -10.636, 10.524], [-2.081, -8.999, 10.525], [-7.38, -15.546, 10.524], [-3.974, -13.911, 10.525], [-6.055, -4.909, 10.552], [-2.651, -3.274, 10.55], [-7.569, -1.637, 10.55], [-7.947, -9.818, 10.552], [-4.54, -8.182, 10.552], [-9.462, -6.546, 10.551], [-9.84, -14.728, 10.553], [-6.434, -13.092, 10.552], [-3.028, -11.456, 10.551], [-8.326, -18.0, 10.551], [-4.918, -16.364, 10.551], [-6.812, -3.273, 8.411], [-3.406, -1.636, 8.411], [0.0, 0.0, 8.411], [-8.705, -8.182, 8.411], [-5.298, -6.546, 8.411], [-1.892, -4.909, 8.411], [-10.597, -13.092, 8.411], [-7.191, -11.455, 8.411], [-3.785, -9.819, 8.411], [-9.083, -16.364, 8.411], [-5.677, -14.728, 8.411], [-4.352, -4.091, 7.044], [-0.946, -2.455, 7.044], [-5.866, -0.818, 7.044], [-6.245, -9.0, 7.044], [-2.838, -7.364, 7.044], [-7.759, -5.728, 7.044], [-8.137, -13.91, 7.044], [-4.731, -12.273, 7.044], [-9.651, -10.637, 7.044], [-6.623, -17.183, 7.044], [-11.543, -15.546, 7.044]]}}], "notes_on_the_results": {"notes": ["in the slab's own method the sheet's valence edge lies at −0.08 eV from the Fermi level, so with 0.1 eV of smearing holes enter that band and hold the Fermi level there; the hole barrier uses HSE06's edge with its spin–orbit shift, which lies at −0.10 eV from that one"]}, "run_times": ["starting structure from the learned potential PET-MAD (98 atoms): 49 s on 16 vCPUs (AMD EPYC).", "r²SCAN+rVV10 relaxation in our DFT code (98 atoms): 241 s on 60 vCPUs (AMD EPYC).", "r²SCAN+rVV10 single point in our DFT code (98 atoms): 106 s on 60 vCPUs (AMD EPYC).", "r²SCAN+rVV10 single points on the whole and its two parts in our DFT code (98 atoms): 133 s on 60 vCPUs (AMD EPYC)."]}